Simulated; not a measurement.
{"formula": "Sc6UO12", "space_group": "R-3", "property": "relaxed structure and formation energy", "method": {"name": "r²SCAN", "program": "dft", "known_error": "On compounds of Pa to Cm in our tests, with or without rVV10, it missed over 50 measured formation enthalpies by 0.07 to 0.08 eV per atom and 147 volumes by 2.2% on average. Its competing phases and elements may have used any of our builds. Put on one zero, their energies agreed within 0.13 meV per atom in nine of ten, but about one magnetic run in fifty ended in another state."}, "notes": ["A learned potential took the relaxation's first steps, and DFT finished it. No distortion of lower symmetry was looked for, except any that an order of spins or orbitals brings, so the crystal may be unstable against one.", "The values with spin–orbit coupling rest on a further run, with no atom moved. All the others leave it out. With Pa to Cm we haven't tested the coupling's effect on the formation energy against measurement, and it can differ much between functionals and between programs.", "The hull is built from a list of measured and predicted phases of these elements, in the same method. Most of those were relaxed by a learned potential and then loosely by DFT, which in a few left the potential's cell as it was.", "In our tests the cohesive energies of 22 transition metals missed by 0.4 eV per atom on average, and a compound carries its elements' errors in proportion.", "In our tests the cohesive energies of Th to Cm missed by up to 1 eV per atom.", "A label such as O1 counts that element's sites, in the structure's order.", "The formation energy is relative to hcp Sc (ferromagnetic in r²SCAN, unlike the real metal; the moments lower that metal by about 40 meV per Sc atom), α-U and O₂ molecules.", "Our list of phases has no other structure of this formula, so none was compared.", "Uranium has no stable isotope, so this crystal is radioactive.", "Where empty 5f levels set the gap, that in r²SCAN can be far narrower than a hybrid functional's, and we haven't tested it against measurement.", "With spin–orbit coupling a gap in r²SCAN is usually too narrow, so it needn't be nearer the real one than the gap without."], "values": {"formation_energy_eV_per_atom": -3.739, "energy_above_hull_meV_per_atom": 7, "cohesive_energy_eV_per_atom": 7.09, "band_gap_eV": 2.31, "gap_is_direct": false, "least_direct_gap_eV": 2.36, "density_g_per_cm3": 5.14, "volume_Å3_per_atom": 11.9, "magnetic_order": "none", "formation_energy_with_spin_orbit_eV_per_atom": -3.754, "band_gap_with_spin_orbit_eV": 2.01, "least_direct_gap_with_spin_orbit_eV": 2.06, "dimensions_of_bonding": 3, "is_polar": false, "nearest_neighbours_Å": {"Sc–O": 2.07, "U–O": 2.07}, "neighbours": {"Sc": "7 O (6 at 2.07 to 2.17 and 1 at 2.81 Å)", "U": "6 O at 2.07 Å [UO₆ octahedron, angles 85 to 95°]", "O1": "1 U at 2.07 Å and 3 Sc (1 at 2.16, 1 at 2.17 and 1 at 2.81 Å)", "O2": "4 Sc at 2.07 to 2.16 Å"}, "shortest_distances_of_other_pairs_Å": {"Sc–Sc": 3.24, "Sc–U": 3.58}, "lowest_mixture_of_other_formulas": [{"formula": "Sc2O3", "space_group": "Ia-3", "share_of_atoms": 0.526, "formation_energy_eV_per_atom": -3.857, "structure_is_from": "the Materials Project"}, {"formula": "Sc2UO6", "space_group": "P4_2/mnm", "share_of_atoms": 0.474, "formation_energy_eV_per_atom": -3.62, "structure_is_from": "Alexandria"}], "energy_above_that_mixture_meV_per_atom": 7}, "structure": {"cell": {"a": 9.442, "c": 8.784}, "sites": [["Sc", "18f", 0.0274, 0.2446, 0.6358], ["U", "3a", 0, 0, 0], ["O", "18f", 0.0194, 0.1961, 0.8775], ["O", "18f", 0.0221, 0.2127, 0.3917]], "relaxed_in": "r²SCAN", "before_relaxation": {"source": "a calculated one from the Alexandria database", "space_group": "R-3", "cell": {"a": 9.512, "c": 8.864}, "sites": [["Sc", "18f", 0.0271, 0.2444, 0.6355], ["U", "3a", 0, 0, 0], ["O", "18f", 0.0183, 0.195, 0.8772], ["O", "18f", 0.0219, 0.2127, 0.3919]]}}, "notes_on_the_results": {"notes": ["Through its 7 O, Sc shares edges with 8 Sc and 1 U, and corners with 2 Sc and 1 U. Through its 6 O, U shares edges with 6 Sc, and corners with 6 Sc.", "The relaxed crystal is itself among the listed phases, one built by analogy with a form of Lu₆UO₁₂.", "No moments survive from a start with parallel spins.", "The band gap is indirect, from a point near k = (0.19, 0.21, 0.1) to the zone-boundary point k = (0, 1, 0.5). The least direct gap lies at a point near k = (0.19, 0.21, 0.1). Here k is in the reciprocal axes of the conventional cell."]}, "run_times": {"relaxation_and_ground_state": ["The learned potential PET-OMat, first guess at the structure, which DFT may not use (19 atoms): 9 s on 4 vCPUs (AMD EPYC).", "r²SCAN single point, 3 runs (19 atoms): from 11 s (54 k-points) to 18 s (160 k-points) on 4 vCPUs (Intel Xeon), summing to 47 s.", "r²SCAN relaxation (19 atoms, 54 k-points, 5 steps): 17 s on 16 vCPUs (Intel Xeon).", "r²SCAN single point with band energies, 3 runs (19 atoms, 54 k-points): from 6 s (bands at 63 k-points) to 16 s (bands at 57 k-points) on 16 vCPUs, summing to 31 s.", "r²SCAN+SOC single point with band energies, 2 runs (19 atoms, 54 k-points): 13 s (with a search for the band edges over many further k-points) and 21 s (bands at 10 k-points) on 16 vCPUs.", "Together these used 26 vCPU-minutes."]}}